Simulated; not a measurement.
{"formula": "Ru3Ga2Al", "space_group": "Cmmm", "property": "relaxed structure and formation energy", "method": {"name": "r²SCAN", "program": "dft", "known_error": "On alloys and other crystals with few anions or none in our tests, it missed measured formation enthalpies by 0.05 eV per atom and volumes by 1.5% on average. Its competing phases and elements may have used any of our builds. Put on one zero, their energies agreed within 0.13 meV per atom in nine of ten, but about one magnetic run in fifty ended in another state."}, "notes": ["A learned potential took the relaxation's first steps, and DFT finished it. No distortion of lower symmetry was looked for, except any that an order of spins or orbitals brings, so the crystal may be unstable against one.", "The hull is built from a list of measured and predicted phases of these elements, in the same method. Most of those were relaxed by a learned potential and then loosely by DFT, which in a few left the potential's cell as it was.", "In our tests the cohesive energies of 22 transition metals missed by 0.4 eV per atom on average, and a compound carries its elements' errors in proportion.", "The states at the Fermi level are averaged over about 0.1 eV.", "A label such as Ru1 counts that element's sites, in the structure's order.", "The formation energy is relative to hcp Ru, α-Ga and fcc Al.", "Our list of phases has no other structure of this formula, so none was compared."], "structure": {"cell": {"a": 4.23, "b": 12.703, "c": 2.992}, "sites": [["Ru", "2a", 0, 0, 0], ["Ru", "4i", 0, 0.3321, 0], ["Ga", "4j", 0, 0.1646, 0.5], ["Al", "2c", 0.5, 0, 0.5]], "relaxed_in": "r²SCAN", "before_relaxation": {"source": "a calculated one from the Alexandria database", "space_group": "Cmmm", "cell": {"a": 4.271, "b": 12.828, "c": 3.022}, "sites": [["Ru", "2a", 0, 0, 0], ["Ru", "4i", 0, 0.3324, 0], ["Ga", "4j", 0, 0.1645, 0.5], ["Al", "2c", 0.5, 0, 0.5]]}}, "values": {"formation_energy_eV_per_atom": -0.46, "energy_above_hull_meV_per_atom": 0, "cohesive_energy_eV_per_atom": 5.15, "band_gap_eV": 0.0, "states_at_fermi_level_per_eV_per_atom": 0.84, "unenhanced_sommerfeld_coefficient_mJ_per_K2_per_mol_of_atoms": 1.98, "density_g_per_cm3": 9.7, "volume_Å3_per_atom": 13.4, "magnetic_order": "none", "dimensions_of_bonding": 3, "is_polar": false, "nearest_neighbours_Å": {"Ru–Ga": 2.57, "Ru–Al": 2.59}, "neighbours": {"Ru1": "4 Ga at 2.57 Å, 4 Al at 2.59 Å and 6 Ru (2 at 2.99 and 4 at 3.00 Å)", "Ru2": "6 Ga (4 at 2.59 and 2 at 2.60 Å), 2 Al at 2.61 Å and 6 Ru (2 at 2.97, 2 at 2.99 and 2 at 3.00 Å)", "Ga": "8 Ru (2 at 2.57, 4 at 2.59 and 2 at 2.60 Å), 2 Al at 2.97 Å and 4 Ga (2 at 2.99 and 2 at 3.03 Å)", "Al": "8 Ru (4 at 2.59 and 4 at 2.61 Å), 4 Ga at 2.97 Å and 2 Al at 2.99 Å"}, "lowest_mixture_of_other_formulas": [{"formula": "Ru3GaAl2", "space_group": "Cmmm", "share_of_atoms": 0.5, "formation_energy_eV_per_atom": -0.59, "structure_is_from": "Alexandria"}, {"formula": "RuGa2", "space_group": "Fddd", "share_of_atoms": 0.375, "formation_energy_eV_per_atom": -0.439, "structure_is_from": "the Materials Project"}, {"formula": "Ru", "share_of_atoms": 0.125}], "energy_above_that_mixture_meV_per_atom": -1}, "notes_on_the_results": {"notes": ["The relaxed crystal is itself among the listed phases, one from Alexandria.", "No lower state came from starting with parallel or opposed spins. The first, coarse run had moments, which died in the relaxation."]}, "run_times": {"relaxation_and_ground_state": ["The learned potential PET-MAD, first guess at the structure, which DFT may not use (6 atoms): 14 s on 4 vCPUs (AMD EPYC).", "r²SCAN single point, 12 runs: from 9 s (6 atoms, 384 k-points, light settings) to 22 s (6 atoms, 384 k-points, spin-polarised, light settings) on 4 vCPUs (AMD EPYC), summing to 3.0 min.", "r²SCAN relaxation, 2 runs (6 atoms, 432 k-points, spin-polarised, 4 steps): 11 to 12 s each on 16 vCPUs (AMD EPYC).", "r²SCAN single point with band energies (6 atoms, 486 k-points, bands at 432 k-points): 9 s on 16 vCPUs (AMD EPYC).", "Together these used 22 vCPU-minutes."]}}